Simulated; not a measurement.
{"formula": "HfCoSb", "space_group": "F-43m", "property": "relaxed structure and ground state", "method": {"name": "PBE+D3", "program": "dft", "in_general": "The crystal is relaxed with density functional theory in a plane-wave PAW code, using PBE+D3, with spin. That is PBE, a GGA functional, with the D3(BJ) correction for dispersion forces. DFT starts from a learned potential's guess (PET-MAD or PET-OMat) where that lies near the starting structure, and from the starting structure too where the guess goes far. A few collinear magnetic orders are tried wherever a moment survives, and the relaxation keeps the starting symmetry unless such an order lowers it. All this is at 0 K, for perfectly ordered crystals, without zero-point energy, spin–orbit coupling or a Hubbard U."}, "structure": {"cell": {"a": 6.008}, "sites": [["Hf", "4a", 0, 0, 0], ["Co", "4c", 0.25, 0.25, 0.25], ["Sb", "4b", 0.5, 0.5, 0.5]], "relaxed_in": "PBE+D3", "starting_structure": "a calculated one from the Open Quantum Materials Database", "before_relaxation": {"space_group": "F-43m", "cell": {"a": 6.026}, "sites": [["Hf", "4a", 0, 0, 0], ["Co", "4c", 0.25, 0.25, 0.25], ["Sb", "4b", 0.5, 0.5, 0.5]]}}, "values": {"volume_Å3_per_atom": 18.07, "density_g_per_cm3": 11.0, "formation_energy_eV_per_atom": -0.737, "band_gap_eV": 1.15, "least_direct_gap_eV": 1.91, "magnetic_order": "none"}, "notes_on_the_results": {"notes": ["Relaxed HfCoSb: space group F-43m, 3 atoms in the primitive cell, 18.07 Å³ per atom, 11.00 g/cm³", "Neighbours: Hf has 4 Co at 2.60 Å and 6 Sb at 3.00 Å. Co has 4 Hf at 2.60 Å and 4 Sb at 2.60 Å. Sb has 4 Co at 2.60 Å and 6 Hf at 3.00 Å.", "Formation energy: −0.737 eV per atom, from hcp Hf (space group P6_3/mmc), ferromagnetic hcp Co (space group P6_3/mmc) and rhombohedral Sb (space group R-3m).", "Magnetism: no moments survive from a start with parallel spins.", "Band gap (PBE+D3): 1.15 eV, indirect, from L to X. The least direct gap is 1.91 eV, at a point near k = (0.99, 0.11, 0). Here k is in the reciprocal axes of the conventional cell."]}, "run_times": {"this_calculation": ["The learned potential PET-OMat, first guess at the structure, which DFT may not use (3 atoms): 12 s on 4 vCPUs (AMD EPYC).", "PBE+D3 single point, 2 runs (3 atoms): 4 s (6×6×6 k-mesh, spin-polarised) and 4 s (9×9×9 k-mesh) on 4 vCPUs (AMD EPYC).", "PBE+D3 relaxation (3 atoms, 6×6×6 k-mesh, 5 steps): 4 s on 4 vCPUs (AMD EPYC).", "PBE+D3 single point with band energies, 4 runs (3 atoms, 6×6×6 k-mesh): from 3 s (bands at 47 k-points) to 4 s (bands at 19 k-points) on 4 vCPUs (AMD EPYC), summing to 14 s.", "s-dftd3, D3 dispersion energies at several volumes (3 atoms): 2 s on 4 vCPUs (AMD EPYC).", "Together these used 2.7 vCPU-minutes."]}}